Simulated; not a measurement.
{"formula": "Mg4Ru2GeSi", "space_group": "P-6m2", "property": "optical response and colour of a metal", "method": {"name": "r²SCAN", "program": "dft", "known_error": "In our tests on 21 metals, its reflectance near 633 nm missed the measured one by 4 percentage points in the median, but by 19 to 28 in copper, TiN and AuAl₂, and in an earlier test by 38 in VN."}, "notes": ["The spectrum is that of independent particles, without local fields or spin–orbit coupling. The free electrons' damping isn't calculated, but taken as 0.1 eV. The transitions between bands are smeared by 0.1 eV, and their lifetimes, which would smooth peaks and dips, are left out.", "The lowest plasmon is taken as the first energy at which ε₁ rises through zero with an ε₂ under 2, or under 5 if that zero is sharp. The strongest peak of energy loss can lie far higher. Over 8 eV ε₁ often grazes zero, so the plasmon can be many eV wide, and another zero could have counted. Its energy hasn't been tested against measurement."], "structure": {"cell": {"a": 4.201, "c": 8.97}, "sites": [["Mg", "2g", 0, 0, 0.3352], ["Mg", "2h", "1/3", "2/3", 0.169], ["Ru", "1a", 0, 0, 0], ["Ru", "1d", "1/3", "2/3", 0.5], ["Ge", "1e", "2/3", "1/3", 0], ["Si", "1f", "2/3", "1/3", 0.5]], "relaxed_in": "r²SCAN", "starting_structure": "a calculated one from the Open Quantum Materials Database"}, "values": {"unscreened_plasma_energy_of_free_electrons_eV": 5.17, "least_unscreened_plasma_energy_over_polarisations_eV": 3.16, "polarisation_of_plasmon_and_onset": "across c", "lowest_plasmon_eV": 16.79, "interband_onset_eV": null, "reflectance_percent": {"450 nm": 43, "550 nm": 48, "633 nm": 52, "650 nm": 53}, "permittivity_at_633_nm": {"ε1": -3.3, "ε2": 10}, "interband_ε2": {"0.5 eV": 21, "0.75 eV": 11, "1 eV": 13, "1.25 eV": 20, "1.5 eV": 17, "2 eV": 9.9, "3 eV": 8.6, "5 eV": 7.8}, "plasmonic_quality_−ε1/ε2_at_633_nm": 0.31, "colour_CIELAB": {"L*": 75, "a*": 1, "b*": 6, "C*": 6}, "sunlight_absorbed_by_an_opaque_piece_percent": 45, "daylight_through_a_10_nm_film_percent": 37, "width_of_hyperbolic_range_eV": 0.0, "absorption_of_a_small_sphere_in_water_um2_per_um3": {"400 to 700 nm": 20, "700 to 1350 nm": 6.9}, "mean_interband_ε2_from_800_to_2500_nm": 15}, "ground_state": {"method": "r²SCAN", "program": "dft", "energy_above_hull_meV_per_atom": 66, "magnetic_order": "none"}, "notes_on_the_results": {"notes": ["A reflectance is a flat surface's at normal incidence, and the colour is that of its mirror reflection in daylight. They and ε are means over polarisations. The film is free-standing, and the sunlight is AM1.5G. The sphere is far smaller than the wavelength, and a value for a range is a mean over photon energy.", "The crystal is so anisotropic that the film is calculated from the whole tensor of ε, and not from its mean. The film's value is the daylight that passes through flat grains which are much wider than the wavelength, averaged over all their orientations, for unpolarised light that falls face on. A single crystal 10 nm thick would pass 32 to 44%, depending on its orientation. A film whose grains are far smaller than its thickness would pass 38%, by Bruggeman's effective medium. We haven't tested either model of the grains against a measured film, and grains of a size between them can give a value outside both.", "The free electrons' plasma energy is 5.17 eV (5.9 across c and 3.2 along c). The plasmon is given for light polarised across c, where the crystal conducts best. That polarisation's ε₁ first rises through zero at 3.51 eV, but with an ε₂ of 5.2 that is too damped to count as a plasmon. The lowest zero that is sharp, or has little loss, is the plasmon at 16.79 eV.", "Up to 8 eV, the mean ε₂ of the transitions between bands has local peaks of 20 at 1.2 eV and 11 at 4.0 eV. For light polarised across c, the ε₂ of the transitions between bands is already over 1 at 0.3 eV, the lowest energy that is looked at, so no onset is given. A clear window, in which it stays under 1 just above the plasmon, is looked for only where the plasmon lies under 5 eV.", "At 633 nm, by axis, ε is −8.8 + 13i across c and 7.9 + 5.3i along c. Depending on the polarisation, it reflects 64% across c and 28% along c, a contrast of 36 points.", "Between 0.5 and 5 eV, a small sphere of it in water absorbs with its most prominent peak at 3.46 eV, where its cross-section for each volume is 41 μm² per μm³ and ε is −0.72 + 5.7i for the polarisation that absorbs most. By 5 eV that cross-section has risen further, to 53. The sphere's plasmon needs ε₁ near −3.5 and a small ε₂.", "From 1.11 eV to 3.51 eV, ε₁ is negative for one polarisation and positive for another. But to count as hyperbolic it has to be larger in size than ε₂ in both, and no such range is 0.05 eV wide. Within that stretch it comes nearest at 1.76 eV, where ε is −13 + 16i across c and 7.7 + 5.4i along c."]}, "run_times": {"this_property": ["r²SCAN single point with independent-particle optics (8 atoms, 500 k-points, 98 bands, k·p interpolation between the k-points): 58 s on 4 vCPUs (AMD EPYC)."]}}